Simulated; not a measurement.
{"formula": "Ca2LaRh2", "space_group": "Immm", "property": "electric field gradients and quadrupole couplings", "method": {"name": "r²SCAN", "program": "dft", "known_error": "In our tests on 74 crystals, 83 quadrupole couplings of various elements lay typically 10% from the measured ones, and within 25% four times in five, though small ones can be far off."}, "notes": ["The gradients are for atoms at rest. Vzz is the tensor's principal value of largest size. A coupling is the size of eQVzz/h, for the isotope's tabulated quadrupole moment Q (Stone, IAEA, INDC(NDS)-0833, 2021)."], "caution": "Some of these results are doubtful; see the notes after them.", "values": {"sites": {"Ca": {"Vzz_1e21_V_per_m2": 1.21, "asymmetry": 0.78, "isotope": "43Ca", "quadrupole_coupling_size_MHz": 1.2, "highest_NQR_line_MHz": 0.239}, "La": {"Vzz_1e21_V_per_m2": 5.3, "asymmetry": 0.58, "Vzz_axis": "along a", "isotope": "139La", "quadrupole_coupling_size_MHz": 26.4, "highest_NQR_line_MHz": 5.46}, "Rh": {"Vzz_1e21_V_per_m2": 8.22, "asymmetry": 0.47}}}, "structure": {"cell": {"a": 4.238, "b": 6.169, "c": 9.49}, "sites": [["Ca", "4i", 0, 0, 0.308], ["La", "2b", 0, 0.5, 0.5], ["Rh", "4g", 0, 0.2801, 0]], "relaxed_in": "r²SCAN", "starting_structure": "a calculated one from the Alexandria database"}, "ground_state": {"method": "r²SCAN", "program": "dft", "energy_above_hull_meV_per_atom": 37, "magnetic_order": "none"}, "notes_on_the_results": {"notes": ["At Ca and Rh, a coarser mesh of k-points may change the gradient by up to a quarter, or by 0.04 × 10²¹ V/m² where it is small."]}, "run_times": {"this_property": ["r²SCAN single point with electric field gradients (5 atoms, 3,200 k-points): 15 s on 16 vCPUs (AMD EPYC).", "r²SCAN single point with electric field gradients (5 atoms, 1,536 k-points): 24 s on 4 vCPUs (AMD EPYC).", "Together these used 5.6 vCPU-minutes."]}}